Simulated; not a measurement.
{"formula": "TiNb2C3", "space_group": "C2/m", "property": "plasma frequency and Fermi velocity", "method": {"name": "r²SCAN", "program": "The DFT code and BoltzTraP2 26.3.1", "known_error": "In our tests on 28 metals, its plasma frequencies missed the measured ones by 13% in the median and were mostly too high, most of all in the magnets Fe and FeSn, at 1.7 and 2.6 times the measured."}, "notes": ["BoltzTraP2 interpolated the bands from 3681 irreducible k-points. The sums over the Fermi surface are at 300 K, without spin–orbit coupling. The plasma frequency is Drude's, unscreened. All electrons are taken to have one mean free path λ, which isn't calculated. Correlations that make electrons heavier are left out."], "structure": {"cell": {"a": 5.43, "b": 9.408, "c": 5.429, "beta": 109.45}, "sites": [["Ti", "4g", 0, 0.3332, 0], ["Nb", "2a", 0, 0, 0], ["Nb", "2d", 0, 0.5, 0.5], ["Nb", "4h", 0, 0.1685, 0.5], ["C", "4i", 0.2552, 0, 0.7534], ["C", "8j", 0.2494, 0.3314, 0.7545]], "relaxed_in": "r²SCAN", "starting_structure": "a calculated one from the Alexandria database"}, "values": {"plasma_frequency_eV": 5.67, "rms_fermi_velocity_1e5_m_per_s": 6.47, "resistivity_times_mean_free_path_1e-16_ohm_m2": 10.3, "lowest_plasma_frequency_eV": 5.3, "highest_plasma_frequency_eV": 6.06, "resistivity_times_mean_free_path_along_best_axis_1e-16_ohm_m2": 9.11, "resistivity_times_mean_free_path_along_worst_axis_1e-16_ohm_m2": 11.7}, "ground_state": {"method": "r²SCAN", "program": "dft", "energy_above_hull_meV_per_atom": 0, "magnetic_order": "none"}, "notes_on_the_results": {"notes": ["The plasma frequency is 6.06 eV at 22° from the normal to the ab plane, 5.63 along b and 5.30 at 22° from a, with a root mean square of 5.67.", "The resistivity times λ is 9.11 × 10⁻¹⁶ Ω m² at 21° from the normal to the ab plane, 10.5 along b and 11.7 at 21° from a, with a harmonic mean of 10.3."]}, "run_times": {"this_property": ["r²SCAN single point with band energies, 9 runs (12 atoms, 7×7×7 k-mesh): from 10 s (bands at 165 k-points) to 25 s (bands at 1,227 k-points) on 16 vCPUs (AMD EPYC), summing to 2.5 min.", "BoltzTraP2, band interpolation and Boltzmann transport, 3 runs (12 atoms, 6 bands): from 7 s (165 irreducible k-points) to 12 s (1,241 irreducible k-points) on 4 vCPUs (Intel Xeon), summing to 26 s.", "BoltzTraP2, band interpolation and Boltzmann transport (12 atoms, 6 bands, 3,681 irreducible k-points): 35 s on 32 vCPUs (Intel Xeon).", "Together these used 60 vCPU-minutes."]}}